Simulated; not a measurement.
{"formula": "C7H7MgNO6", "space_group": "C2/c", "property": "one free layer's structure and bands, and the energy to peel it off the crystal", "method": {"name": "r²SCAN+rVV10, with HSE06 for the gap that is marked so", "program": "dft", "known_error": "In our tests its exfoliation energies lay within the wide scatter of measurements for three crystals and 35% under the one measurement for a fourth, the gaps of 11 monolayers were on average a fifth narrower than tunnelling spectra give on a substrate (which itself narrows them), and the ionisation energies of three dichalcogenides were within 0.15 eV of the usual values on a substrate, so that with the narrow gaps their affinities came out 0.4 to 0.6 eV too large, while wide-gap BN's ionisation energy was 1.5 eV too small. Those tests were all without HSE06."}, "notes": ["The layers touch through hydrogen atoms and may be held by hydrogen bonds, which hold none of the crystals in our tests.", "Here k is in the reciprocal vectors of the layer's cell.", "The layer's values leave out spin–orbit coupling.", "The shortest contact between the crystal's layers is H–O.", "The layer was relaxed with about 14 Å of vacuum between its images, keeping its symmetry, and wasn't tested for distortions or unstable vibrations.", "The space group and the ground state are the bulk crystal's, as are the sizes of the errors in the later notes, though their warnings about the method hold for the layer too.", "The remaining notes are on the crystal's structure and ground state.", "The gap in r²SCAN+rVV10 is typically 20 to 30% too narrow, by our tests."], "caution": "Some of these results are doubtful; see the notes after them.", "structure": {"free_layer": {"layer_group_in_its_standard_setting": "c211", "cell": {"a": 7.947, "b": 7.947, "gamma": 109.14}, "columns": ["element", "x", "y", "height_Å"], "atoms": [["N", 0.9198, 0.0801, 0.0], ["H", 0.573, 0.175, -2.236], ["H", 0.7086, 0.3733, -2.125], ["H", 0.7244, 0.8679, -0.868], ["H", 0.2179, 0.7821, 0.0], ["H", 0.1321, 0.2756, 0.868], ["H", 0.6267, 0.2914, 2.125], ["H", 0.825, 0.427, 2.236], ["Mg", 0.7576, 0.2424, 0.0], ["C", 0.8748, 0.6108, -0.905], ["C", 0.859, 0.9137, -0.477], ["C", 0.9597, 0.8002, -0.461], ["C", 0.1342, 0.8658, 0.0], ["C", 0.1998, 0.0403, 0.461], ["C", 0.0863, 0.141, 0.477], ["C", 0.3892, 0.1252, 0.905], ["O", 0.6926, 0.2431, -1.984], ["O", 0.7622, 0.5814, -1.82], ["O", 0.9213, 0.4943, -0.272], ["O", 0.5057, 0.0787, 0.272], ["O", 0.4186, 0.2378, 1.82], ["O", 0.7569, 0.3074, 1.984]], "relaxed_in": "r²SCAN+rVV10"}, "bulk_crystal": {"cell": {"a": 9.878, "b": 12.023, "c": 7.066, "beta": 107.09}, "sites": [["N", "4e", 0, 0.1515, 0.25], ["H", "4e", 0, 0.8289, 0.25], ["H", "8f", 0.0757, 0.3992, 0.6255], ["H", "8f", 0.1184, 0.2743, 0.61], ["H", "8f", 0.1974, 0.1419, 0.2089], ["Mg", "4e", 0, 0.3415, 0.25], ["C", "4e", 0, 0.9191, 0.25], ["C", "8f", 0.1111, 0.0937, 0.2314], ["C", "8f", 0.1183, 0.0219, 0.7381], ["C", "8f", 0.2487, 0.4211, 0.2673], ["O", "8f", 0.047, 0.3308, 0.5479], ["O", "8f", 0.139, 0.4788, 0.2522], ["O", "8f", 0.2459, 0.317, 0.2851]], "relaxed_in": "r²SCAN+rVV10", "starting_structure": "a measured one from the Crystallography Open Database"}}, "values": {"exfoliation_energy_meV_per_Å2": null, "exfoliation_energy_without_relaxing_the_layer_meV_per_Å2": 42.5, "layer_band_gap_eV": null, "layer_spacing_in_the_crystal_Å": 3.38, "shortest_contact_between_layers_Å": 1.72}, "ground_state": {"method": "r²SCAN+rVV10", "program": "dft", "energy_above_hull_meV_per_atom": 145, "magnetic_order": "none"}, "notes_on_the_results": {"notes": ["As the free layer relaxes it breaks or forms bonds (Mg–O goes from 2.14 to 3.24 Å), so it's no longer the crystal's layer. The state of the free layer is in doubt, since its cell was still changing at our limit on its steps. So the relaxed layer's figures are unreliable, and none is given as a value. Its structure is given as its runs left it.", "The layer changes its shape when it's freed, with atoms moving by up to 1.9 Å.", "The crystal's layers may have a better stacking, from which peeling would take more, but the search for it didn't settle.", "The layer's gap comes out indirect, with its valence top at k = (0.5, 0) and its conduction bottom at Γ, but by under 0.1 eV, too little for the method to settle.", "In HSE06, by the DFT code, at the same positions and without spin–orbit coupling, the layer's gap is 5.16 eV, direct or nearly so. The crystal's gap in HSE06 is 4.91 eV."]}, "run_times": {"this_property": ["r²SCAN+rVV10 single point, 11 runs (44 atoms, 36 k-points): 7 to 15 s each on 16 vCPUs (AMD EPYC), summing to 1.8 min.", "r²SCAN+rVV10 single point, 2 runs (22 atoms, 9 k-points, cell with vacuum): 21 to 25 s each on 4 vCPUs (AMD EPYC).", "r²SCAN+rVV10 relaxation in a fixed cell, 11 runs (22 atoms, 9 k-points, cell with vacuum): from 14 s (5 steps) to 46 s (18 steps) on 16 vCPUs (AMD EPYC), summing to 4.6 min.", "r²SCAN+rVV10 single point with band energies, 2 runs (22 atoms, 9 k-points, cell with vacuum): 27 s (bands at 42 k-points) and 35 s (bands at 47 k-points) on 16 vCPUs (AMD EPYC).", "HSE06 single point with band energies (22 atoms, 9 k-points, bands at 4 k-points, cell with vacuum): 44 s on 32 vCPUs (AMD EPYC).", "HSE06 single point with band energies (44 atoms, 12 k-points, bands at 4 k-points): 30 s on 16 vCPUs (AMD EPYC).", "Together these used 2.6 vCPU-hours."]}}